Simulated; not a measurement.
{"formula": "V3WAl", "space_group": "P-1", "property": "plasma frequency and Fermi velocity", "method": {"name": "r²SCAN", "program": "The DFT code and BoltzTraP2 26.3.1", "known_error": "In our tests on 28 metals, its plasma frequencies missed the measured ones by 13% in the median and were mostly too high, most of all in the magnets Fe and FeSn, at 1.7 and 2.6 times the measured."}, "notes": ["BoltzTraP2 interpolated the bands from 8882 irreducible k-points. The sums over the Fermi surface are at 300 K, without spin–orbit coupling. The plasma frequency is Drude's, unscreened. All electrons are taken to have one mean free path λ, which isn't calculated. Correlations that make electrons heavier are left out."], "values": {"plasma_frequency_eV": 2.14, "rms_fermi_velocity_1e5_m_per_s": 1.77, "resistivity_times_mean_free_path_1e-16_ohm_m2": 20.6, "lowest_plasma_frequency_eV": 1.87, "highest_plasma_frequency_eV": 2.31, "resistivity_times_mean_free_path_along_best_axis_1e-16_ohm_m2": 18.1, "resistivity_times_mean_free_path_along_worst_axis_1e-16_ohm_m2": 26.4}, "structure": {"cell": {"a": 5.055, "b": 7.416, "c": 7.992, "alpha": 82.01, "beta": 80.25, "gamma": 75.02}, "sites": [["V", "2i", 0.0071, 0.0456, 0.1687], ["V", "2i", 0.1071, 0.2554, 0.8754], ["V", "2i", 0.2304, 0.4609, 0.5723], ["V", "2i", 0.3387, 0.6347, 0.2775], ["V", "2i", 0.3862, 0.7485, 0.6202], ["V", "2i", 0.4227, 0.8501, 0.9841], ["W", "2i", 0.179, 0.3376, 0.2268], ["W", "2i", 0.2738, 0.5537, 0.9223], ["Al", "2i", 0.0757, 0.1538, 0.5321], ["Al", "2i", 0.4745, 0.9483, 0.3067]], "relaxed_in": "r²SCAN", "starting_structure": "a calculated one from the Alexandria database"}, "ground_state": {"method": "r²SCAN", "program": "dft", "energy_above_hull_meV_per_atom": 108, "magnetic_order": "none"}, "notes_on_the_results": {"notes": ["The plasma frequency is 2.31 eV at 6° from [110], 2.23 at 8° from [10−1] and 1.87 at 27° from [1−11], with a root mean square of 2.14. On their own k-mesh, these sums have 0.80 states per eV and atom at the Fermi level.", "The resistivity times λ is 18.1 × 10⁻¹⁶ Ω m² at 20° from [110], 18.9 at 20° from [1−1−1] and 26.4 at 32° from [1−11], with a harmonic mean of 20.6."]}, "run_times": {"this_property": ["r²SCAN single point with band energies, 23 runs (20 atoms, 192 k-points): from 66 s (bands at 320 k-points) to 2.3 min (bands at 808 k-points) on 16 vCPUs (Intel Xeon), summing to 36 min.", "BoltzTraP2, band interpolation and Boltzmann transport, 4 runs (20 atoms, 12 bands): from 5 s (136 irreducible k-points) to 50 s (3,044 irreducible k-points) on 4 vCPUs (AMD EPYC), summing to 67 s.", "BoltzTraP2, band interpolation and Boltzmann transport (20 atoms, 12 bands, 8,882 irreducible k-points): 3.5 min on 32 vCPUs (AMD EPYC).", "Together these used 11 vCPU-hours."]}}